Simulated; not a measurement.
{"formula": "In2VTe4", "space_group": "P-3m1", "property": "magnetic ordering temperature, exchange couplings and magnons", "method": {"name": "r²SCAN+rVV10 fit to collinear orders' energies, with a classical Monte Carlo", "program": "The DFT code and UppASD 6.0.2", "known_error": "On insulators in our tests, it came within a quarter of the measured ordering temperature for 8 of 17, and was mostly too high."}, "notes": ["These values belong to the calculated collinear order, which may well not be the real one, and another order would have others.", "The couplings are from the energies of collinear orders, with the relaxed crystal held. 14 runs were made, in cells of up to 28 atoms. The k-meshes have 24 to 49 points.", "The Curie–Weiss temperature is much rougher than an ordering temperature, and can have the wrong sign where couplings compete.", "A coupling's neighbours are the number of such pairs that an atom of its first site has, on average.", "With the same couplings, quantum spins S would have mean-field and Curie–Weiss temperatures (S + 1)/S times as large as these classical ones.", "The values leave out spin–orbit coupling.", "The remaining notes are on the crystal's structure and ground state.", "Without a U, the gap in r²SCAN+rVV10 of a compound with moments on an open d shell can be several times too narrow.", "r²SCAN+rVV10 can choose the wrong magnetic order, or give one to a crystal that really has none."], "caution": "Some of these results are doubtful; see the notes after them.", "structure": {"cell": {"a": 4.322, "c": 14.255}, "sites": [["In", "2d", "1/3", "2/3", 0.2863], ["V", "1a", 0, 0, 0], ["Te", "2d", "1/3", "2/3", 0.0948], ["Te", "2d", "1/3", "2/3", 0.6187]], "relaxed_in": "r²SCAN+rVV10", "starting_structure": "a calculated one, made by putting other elements into a structure from the Materials Project or the Crystallography Open Database and relaxing it with the learned potential PET-OMat"}, "values": {"neel_temperature_K": 49, "mean_field_temperature_K": 149, "curie_weiss_temperature_K": 149, "model_keeps_the_order": true, "magnon_bandwidth_meV": 42, "mean_spins_with_what_they_induce_μB": {"V": 3.0}, "chief_couplings": [{"pair": "V–V", "distance_Å": 4.32, "neighbours": 6, "J_meV": 7.72}, {"pair": "V–V", "distance_Å": 7.49, "neighbours": 6, "J_meV": -0.52}, {"pair": "V–V", "distance_Å": 8.64, "neighbours": 6, "J_meV": -0.8}]}, "ground_state": {"method": "r²SCAN+rVV10", "program": "dft", "energy_above_hull_meV_per_atom": 0, "magnetic_order": "antiferromagnetic", "kind_of_order_is_decided_in_this_method": false}, "notes_on_the_results": {"notes": ["They are fitted to E = −Σ J e·e over pairs of unit vectors, so a positive J favours parallel spins. There are 4 couplings, out to 14.3 Å, which take in those of longer bonds. Of the couplings, 1 is too small to tell from none, and taken as none. The fit misses the energies by 0.41 meV per spin, where those energies span 29 meV per spin. So large a misfit could hide weak couplings that matter, so the results are rough.", "All of one atom's couplings add up to: V +38.4 meV.", "In the model this order is stable against every small turn, so no spiral, canting or other order lies lower.", "In one direction its order has next to no stiffness, since its layers or chains are hardly coupled or since couplings cancel, and a lone layer or chain of such spins never quite orders. So the Monte Carlo's figure is only an estimate: the temperature at which the order spreads across the finite sample that was simulated, or across one of its layers. Whether and where the real crystal orders would depend on its anisotropy and on quantum fluctuations, which are left out.", "The magnons are from linear spin-wave theory without anisotropy, and a softer mode lies below the long waves, so no speed is given for them.", "The remaining notes are on the crystal's structure and ground state.", "The magnetic order is undecided, since the lowest states are too close to rank with confidence.", "The gap depends on the order: in r²SCAN+rVV10 and on the same k-points, another state, with a net moment of 3.0 μB per formula unit, has a gap that is 0.20 eV narrower."]}, "run_times": {"this_property": ["r²SCAN+rVV10 single point, 2 runs (14 atoms, 49 k-points, spin-polarised): 15 to 20 s each on 4 vCPUs (AMD EPYC).", "r²SCAN+rVV10 single point, 12 runs (spin-polarised): from 6 s (14 atoms, 49 k-points) to 30 s (28 atoms, 24 k-points) on 16 vCPUs (AMD EPYC), summing to 3.2 min.", "UppASD, classical Heisenberg Monte Carlo temperature scan with the model's ground state and spin waves (2 spins and 18 couplings per cell, supercells of some thousands of spins): 47 s on 16 vCPUs (AMD EPYC).", "Together these used 67 vCPU-minutes."]}}